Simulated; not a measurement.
{"formula": "RuTe8Cl2", "space_group": "C2/c", "property": "Bader charges", "method": {"name": "r²SCAN+rVV10, with Bader's analysis of the density", "program": "our DFT code", "known_error": "In our tests on over 100 crystals, our DFT code's and VASP's mean charges of an element differed by 0.01 e in the median, and by about 0.3 e at most, in perchlorates, where our DFT code's match a calculation with all the electrons."}, "notes": ["Sites are numbered by element in the order of the structure's list, and are given only where an element's atoms differ by 0.05 e or more.", "A Bader charge is not an oxidation state: in a salt it's usually smaller, and in an alloy it also counts how the atoms share the space.", "Our own script averages the atoms' charges, and gives any maximum of the density on a bond between two like atoms of a non-metal or metalloid to those atoms.", "The values leave out spin–orbit coupling."], "caution": "The crystal's structure or ground state is in some doubt; see the notes after the results.", "values": {"mean_charges_e": {"Ru": -0.08, "Te": 0.18, "Cl": -0.67}, "charges_of_unlike_sites_e": {"Te1": 0.22, "Te2": 0.18, "Te3": 0.05, "Te4": 0.26}, "mean_basin_volumes_Å3": {"Ru": 17.8, "Te": 31.1, "Cl": 29.1}}, "structure": {"cell": {"a": 9.225, "b": 14.506, "c": 10.558, "beta": 113.27}, "sites": [["Ru", "4a", 0, 0, 0], ["Te", "8f", 0.0616, 0.1539, 0.1469], ["Te", "8f", 0.1323, 0.1125, 0.7116], ["Te", "8f", 0.1499, 0.3583, 0.6331], ["Te", "8f", 0.228, 0.4812, 0.0292], ["Cl", "4c", 0.25, 0.25, 0], ["Cl", "4e", 0, 0.4087, 0.25]], "relaxed_in": "r²SCAN+rVV10", "starting_structure": "a calculated one from the Materials Project"}, "ground_state": {"method": "r²SCAN+rVV10", "program": "our DFT code", "energy_above_hull_meV_per_atom": 14, "magnetic_order": "none"}, "notes_on_the_results": {"notes": ["The remaining notes are on the crystal's structure and ground state.", "The ground state's band edges weren't searched for again with spin–orbit coupling, so its gap with that may be too wide.", "In r²SCAN+rVV10, a gap as narrow as this crystal's is often half the real one, or less."]}, "run_times": {"this_property": ["Our DFT code, r²SCAN+rVV10 single point with Bader charges (22 atoms, 63 k-points): 34 s on 16 vCPUs (AMD EPYC)."]}}